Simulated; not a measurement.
{"formula": "Sc2AlN", "space_group": "C2/c", "property": "electric field gradients and quadrupole couplings", "method": {"name": "r²SCAN", "program": "dft", "known_error": "In our tests on 74 crystals, 83 quadrupole couplings of various elements lay typically 10% from the measured ones, and within 25% four times in five, though small ones can be far off."}, "notes": ["The gradients are for atoms at rest. Vzz is the tensor's principal value of largest size. A coupling is the size of eQVzz/h, for the isotope's tabulated quadrupole moment Q (Stone, IAEA, INDC(NDS)-0833, 2021). A site's number counts its element's sites in the structure's order."], "caution": "Some of these results are doubtful; see the notes after them.", "structure": {"cell": {"a": 9.639, "b": 5.562, "c": 14.801, "beta": 102.63}, "sites": [["Sc", "8f", 0.0511, 0.0827, 0.9067], ["Sc", "8f", 0.1105, 0.4149, 0.0813], ["Sc", "8f", 0.2236, 0.4176, 0.4187], ["Al", "4e", 0, 0.49, 0.25], ["Al", "8f", 0.2131, 0.1296, 0.2499], ["N", "4c", 0.25, 0.25, 0], ["N", "8f", 0.0814, 0.2441, 0.5001]], "relaxed_in": "r²SCAN", "starting_structure": "a calculated one from the Open Quantum Materials Database"}, "values": {"sites": {"Sc1": {"Vzz_1e21_V_per_m2": 1.93, "asymmetry": 0.26, "isotope": "45Sc", "quadrupole_coupling_size_MHz": 10.3, "highest_NQR_line_MHz": 2.19}, "Sc2": {"Vzz_1e21_V_per_m2": 0.7, "asymmetry": 0.77, "isotope": "45Sc", "quadrupole_coupling_size_MHz": 3.71, "highest_NQR_line_MHz": 0.746}, "Sc3": {"Vzz_1e21_V_per_m2": 0.75, "asymmetry": 0.7, "isotope": "45Sc", "quadrupole_coupling_size_MHz": 4.0, "highest_NQR_line_MHz": 0.812}, "Al1": {"Vzz_1e21_V_per_m2": -4.43, "asymmetry": 0.53, "Vzz_axis": "at 90° to its shortest bond (to Al)", "isotope": "27Al", "quadrupole_coupling_size_MHz": 15.7, "highest_NQR_line_MHz": 4.49}, "Al2": {"Vzz_1e21_V_per_m2": -4.43, "asymmetry": 0.53, "Vzz_axis": "at 90° to its shortest bond (to Al)", "isotope": "27Al", "quadrupole_coupling_size_MHz": 15.7, "highest_NQR_line_MHz": 4.49}, "N1": {"Vzz_1e21_V_per_m2": 1.42, "asymmetry": 0.05, "isotope": "14N", "quadrupole_coupling_size_MHz": 0.703, "highest_NQR_line_MHz": 0.536}, "N2": {"Vzz_1e21_V_per_m2": -0.74, "asymmetry": 0.94, "isotope": "14N", "quadrupole_coupling_size_MHz": 0.365, "highest_NQR_line_MHz": 0.36}}}, "ground_state": {"method": "r²SCAN", "program": "dft", "energy_above_hull_meV_per_atom": 116, "magnetic_order": "none"}, "notes_on_the_results": {"notes": ["By Löwdin's projections, Al1's p orbital along the axis of Vzz holds 1.13 electrons, and the two across it 0.71 each on average; Al2's p orbital along the axis of Vzz holds 1.13 electrons, and the two across it 0.71 each on average. These counts move charge from anions to cations, so they compare only between sites with like neighbours, and to about 0.03 electron. In our tests such counts followed large changes of a gradient, but not always those of about 10%.", "At Sc1, Sc2, Sc3, N1 and N2, a coarser mesh of k-points may change the gradient by up to a quarter, or by 0.04 × 10²¹ V/m² where it is small.", "Where the asymmetry is near 1, Vzz's sign and axis say little."]}, "run_times": {"this_property": ["r²SCAN single point with electric field gradients, 2 runs (24 atoms): 21 s (243 k-points) and 41 s (576 k-points) on 16 vCPUs (AMD EPYC).", "r²SCAN single point (24 atoms, 243 k-points): 27 s on 16 vCPUs (AMD EPYC).", "Together these used 24 vCPU-minutes."]}}